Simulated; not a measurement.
{"formula": "MnFeF4", "space_group": "Pnc2", "property": "electric field gradients and quadrupole couplings", "method": {"name": "r²SCAN+U (U = 1.7 eV on Mn and 2.5 eV on Fe)", "program": "dft", "known_error": "In our tests on 74 crystals, none a known magnet or with a U, 83 quadrupole couplings lay typically 10% from the measured ones, but small ones can be far off, and in four salts with nearly degenerate d orbitals Fe's Mössbauer splittings were mostly 1.6 to 3 times too large."}, "notes": ["The gradients are for atoms at rest. Vzz is the tensor's principal value of largest size. A coupling is the size of eQVzz/h, for the isotope's tabulated quadrupole moment Q (Stone, IAEA, INDC(NDS)-0833, 2021). A site's number counts its element's sites in the structure's order.", "The gradients are those of the magnetic state, whose order, uneven filling of the orbitals or slight distortion can give a site a gradient or an asymmetry that the structure's symmetry forbids. Where it makes a site's atoms differ, the largest is given. An NQR line leaves out the hyperfine field of that order, which would split it.", "The remaining notes are on the crystal's structure and ground state.", "In our tests on five chlorides and bromides, the gap in r²SCAN with a U was up to 1.5 eV too narrow. We have tested no fluoride, whose gap may be several eV too narrow.", "r²SCAN+U can choose the wrong magnetic order, or give one to a crystal that really has none."], "caution": "The crystal's structure or ground state is in some doubt; see the notes after the results.", "values": {"sites": {"Mn": {"Vzz_1e21_V_per_m2": -2.38, "asymmetry": 0.76, "Vzz_axis": "at 38° to its shortest bond (to F)", "isotope": "55Mn", "quadrupole_coupling_size_MHz": 19.0, "highest_NQR_line_MHz": 5.23}, "Fe": {"Vzz_1e21_V_per_m2": 20.8, "asymmetry": 0.02}, "F1": {"Vzz_1e21_V_per_m2": -6.08, "asymmetry": 0.54}, "F2": {"Vzz_1e21_V_per_m2": -6.1, "asymmetry": 0.66}}}, "structure": {"cell": {"a": 5.415, "b": 4.881, "c": 5.722}, "sites": [["Mn", "2a", 0, 0, 0], ["Fe", "2b", 0.5, 0, 0.3231], ["F", "4c", 0.1707, 0.222, 0.2804], ["F", "4c", 0.3352, 0.7326, 0.5532]], "relaxed_in": "r²SCAN+U (U = 1.7 eV on Mn and 2.5 eV on Fe)", "starting_structure": "a calculated one from the Alexandria database"}, "ground_state": {"method": "r²SCAN+U", "program": "dft", "energy_above_hull_meV_per_atom": 16, "magnetic_order": "antiferromagnetic"}, "notes_on_the_results": {"notes": ["By Löwdin's projections, Mn's d orbitals hold 5.19 electrons, and dxy + dx²−y² − (dxz + dyz)/2 − dz² is −0.01, with z along the axis of Vzz. These counts move charge from anions to cations, so they compare only between sites with like neighbours, and to about 0.03 electron. A positive imbalance makes Vzz more positive, but uneven p orbitals, which aren't counted, often outweigh it.", "The remaining notes are on the crystal's structure and ground state.", "Another structure of this formula, one built by analogy with a form of MgMnF₄, in space group P2_1/c, lies 15 meV per atom below the crystal.", "The electrons with a U may settle in several states, and this is the lowest that a search found in this cell."]}, "run_times": {"this_property": ["r²SCAN+U single point with electric field gradients (12 atoms, 250 k-points, spin-polarised): 24 s on 16 vCPUs (AMD EPYC).", "r²SCAN+U single point (12 atoms, 250 k-points, spin-polarised): 34 s on 16 vCPUs (AMD EPYC).", "Together these used 15 vCPU-minutes."]}}